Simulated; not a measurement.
{"film": "ZrSi2", "face": "ZrSi₂(021)", "precursor": "ZrF4", "co_reactants": ["Si3H8"], "about": "A calculated cycle of thermal atomic layer deposition (ALD), in growth on one face of the film itself, so it says nothing of nucleation on another material. Its values are calculated, and use a measurement only where they say so. The precursor and the process may never have been tried, and volatility wasn't calculated. * marks an adsorbed species, (g) a gas and (s) a solid. Formulas show which atoms are joined, and no multiple bonds.", "caveat": "In rev-vdW-DF2's tests of this slab with Cl, CO and an adatom, a finer k-mesh than the energies' moved an energy of adsorption by up to 0.02 eV (1.3%), a wider cell (where the site was the same) by 0.03 eV (2.3%), and more held layers by 0.10 eV (7.1%), where the percentages are of those energies' mean size. By rev-vdW-DF2's static energies this ending would take up more Si even at the film's Si-poor limit, so a lone fragment here binds to a face that would probably be partly covered.", "series": ["Thermal ALD on ZrSi₂(021) with Si3H8, in which the metal's precursor changes", "Thermal ALD on ZrSi₂(021) from ZrF4, in which the co-reactant changes", "Thermal ALD from ZrF4 and Si3H8, in which the film or its face changes"], "conditions": "ZrF4 at 10 Pa for 2 s, then Si3H8 at 100 Pa for 10 s, each followed by 5 s in vacuum. Single ZrF4 units are in equilibrium with larger molecules, which are taken to land as such units with no barrier.", "method": {"slab": "The slab was cut from the crystal at rev-vdW-DF2's lattice (a = 3.698, b = 14.789, c = 3.674 Å), and is 8.9 Å thick, with its lowest 56% of atoms held and Si outermost. In rev-vdW-DF2 it had the lowest surface energy, by only 2.8%, of 36 endings of 9 low-index faces that aren't polar, each in its smallest cell, at chemical potentials midway between those of the film's equilibria with its two neighbouring solids.", "dft": "Plane-wave PAW DFT in our DFT code. Each adsorbed fragment and each step was calculated alone on a slab about 11 to 14 Å wide. Learned potentials proposed poses and paths, and rev-vdW-DF2 gave the structures and the adsorbates' harmonic vibrations. r²SCAN+rVV10, optB88-vdW and RPBE are single points on those. optB88-vdW is close kin to rev-vdW-DF2, so their agreement shows little. RPBE has no dispersion, and can leave a molecule unbound on those structures, which acts as a false barrier to its landing, so its kinetics means little for bulky precursors.", "network": "The steps were listed by rule: the loss of each ligand, the scissions of small fragments, chosen transfers of H and of ligands, and the ways to volatile products. A step outside that list may be faster. A metal complex or silane that any of our cycles doses is taken only in the pose in which it lands, even where a step makes it on the face. Some have a form that is lower by 0.2 to about 2 eV, so such a step can be far too slow.", "rates": "Harmonic transition-state theory, on the adsorbates' own modes less a saddle's lowest, with those under 50 cm⁻¹ raised to that, and ideal gases with their full entropy. There's no tunnelling, and equivalent paths count once. Diffusion and a molecule's landing in its adsorbed state are assumed to have no barrier. An atom joins or leaves a solid, with no barrier, as a bare adatom. On a flat face a lone one usually lies well above the solid, so the last ligand may leave more easily at a real step or island. A metal atom can also do so with one of the face's O, as at a kink, and in a further run with one halogen. Either can give etching, which may or may not be real. Where DFT's layers of a compound film's own elements, or of Al or Zn, gather into islands, atoms also pass straight between those and the solids, which can speed etching as well as growth, though a step's values are a lone adatom's. Other atoms first have to leave theirs.", "simulation": "Our own mean-field rate equations, with 15 sites a nm² and nothing fitted to measurements, ran from the clean face for up to 100 cycles. Residues can go on building up for thousands, so even a growth that isn't marked as still changing may later fall, or stop. By-products never return, one with a metal, Si or B but no C or H leaves no faster than its vapour pressure in that functional allows (where it isn't also a reactant, and the calculated solids and 100 Pa of O2 can make it up; RPBE's is often many powers of ten above the others', and can give false etching), and the face keeps its structure. In a cycle, residues stay on top and block the face, and a solid that their chemical potentials favour is only noted. The precursor was also run by itself, on the steps that all its cycles on this face share, and once more with its metal's carbides, nitrides, oxides and phosphides free to grow and one atomic layer of the film within reach. Any carbon of its own can also become graphite, with no barrier, in a third such run, and in no other. In those three its own O, and its N except on a nitride, are crowded as its other fragments are. No other solid has a surface of its own, so the model can miss the growth of an oxide that ends a real window. The cycles ended sooner only where they repeated exactly, or were very slow to integrate. Any others are marked as still changing if their deposit varied by over 5% plus 0.005 atoms a nm² in the last 30, unless they swing. A swing's mean can depend on the time steps. The metal and each calculated compound of the film's two elements can grow, with no barrier to nucleation or to mixing, though a bare metal atom reaches a compound only through its pure solid, and one atomic layer of the earlier film can react in each cycle, or in the whole of a reactant's run by itself. Many windows rest on that depth. Si or B that nothing takes up stays adsorbed, so its dose limits itself by assumption. Bare foreign adatoms that are under 1e-20 a site name no solid, unless the face also holds islands of them, or bare carbon chains.", "crowding": "A fragment's binding weakens as in DFT's layers of it, or of one with the same two or more atoms other than H, and steeply beyond the densest, which a small cell can make too sharp for a large ligand. Any other, and NH3, is raised by the layer's spreading pressure times its van der Waals footprint, and if it's volatile by at most its binding. Any attraction in DFT's layers is left out, unless single atoms gather into islands. A gas with a calculated vapour pressure counts as volatile above 1e-4 Pa, a sharp switch that can itself start or stop the growth. Only this cycle's own layers lend their curves, so another cycle on this face may crowd the same fragment differently. A molecule that may lie on top of the layer takes almost no room, so one that evaporates slowly can pile up past a layer. A metal complex's saddle is raised as its reactants are, and any other by the mean of its two sides. There are no hydrogen bonds between unlike species, so NH3 and H2O are hindered too much. In 5678 of our rev-vdW-DF2 calculations of a fragment or a saddle in a layer of another, made after this rule was chosen, the mean rise was 0.52 eV, and 0.80 eV by this rule, whose mean error was 0.50 eV (77% of the rises' mean size). 40% of those layers were of O, CO, Cl or F, and 75% on pure metals. A full layer can jam, since a step's products need their whole size in it, which can give a false lack of growth. Growth can be very sensitive to those sizes: making one residue 7% smaller cut one cycle's a hundredfold, and giving fragments that differ only in H their own sizes, in place of one, moved some onsets by over 200 K, in several functionals alike. The model also assumes that H crowds only H, that bare metal atoms crowd only each other, that a co-reactant's own O, N, halogen, Si, B, Al or Zn species crowd only each other (but for O beside a halide or oxide precursor), and that all the rest crowd each other. In DFT's layers those groups do crowd each other. The assumption stands in for a real layer's defects and for reactions on top of it, so the groups' amounts can add up to more than a real face holds. One further run has a single group."}, "checks_against_measurements": ["This model missed our pass mark against published processes (70% of each outcome right, and temperatures within 50 K, better than guessing their median and 75% in order). So did an earlier version, whose cases guided its changes. It ran at its own doses, on flat faces, and is fitted to no case, but wasn't built blind to any. Growth counted, self-limited or not, at any temperature that the paper tried, unless one foreign solid stayed favoured. The figures are rev-vdW-DF2's. Its new cases are too few for a pass. Of 6 processes that grew the metal, it grew it in 3, but all of those are just old cases with one more dose. In 6 that grew an oxide or a nitride, it grew no metal, but nothing else either. For 7 precursors, its temperatures of decomposition were a mean 219 K from the published ones (42% of the absolute temperature; +162 K with its sign), or 120 K (23%; +40 K) if their carbon can become graphite, against 85 K for guessing their median. Many of the published ones are only upper bounds, and one is disputed. On the old cases, which are no test of the changes, it grew the metal in 19 of the 24 that did (RPBE in 4, and rev-vdW-DF2 in 2 if every adsorbate crowds every other), and wrongly in 3 of the 11 that didn't. It was off by 78 K (16%; +58 K) in 18 lowest reported temperatures of growth, against 47 K for guessing, and by 267 K (50%; +255 K) in 8 of decomposition, or 126 K (24%; +37 K) with graphite, against 86 K. Temperatures outside 50 to 650 °C count as those ends, and without graphite 9 of the 15 precursors didn't decompose below 650 °C. Most of the processes that grew the metal burn the ligands of Ru, Rh or Ir, and none confirms the model's growth from a chloride, or of a silicide or an aluminide.", "The model also missed our pass mark on published processes for Co, Cu, Ni, Pt, W and four nitrides, with no silicide or aluminide among them. They were listed beforehand, but the model was then changed after runs on closely related cycles, and a few weren't calculated. In rev-vdW-DF2 it grew the metal in 13 of 15 that did (7 if every adsorbate crowds every other, and 4 in RPBE), though two of those were only a Cu precursor's own decomposition. The count stayed at 13 until more of nitrogen's steps were added, which made it 14, but that came after these results had been seen, so the gain is no test. It grew the metal in just 2 of 12 more that had been set aside as poorer tests. It grew a conducting nitride in 2 of 10 that did, and only from 450 °C. Of 28 that gave an oxide, another nitride or nothing, it wrongly grew the conductor in 11 (4 with that crowding), and nothing in 14. With O₂ or O₃ as the only co-reactant, all 12 processes of Co, Cu, Ni and W really gave oxides, but it gave the metal in 7. It was off by a mean 122 K (23% of the absolute temperature; +89 K with its sign) in 11 lowest reported temperatures of growth, most of all on the nitrides, against 79 K for guessing their median. In 11 temperatures of decomposition, many only bounds and none on Cu or Ni, it was off by 264 K (51%; +264 K), or 135 K (26%; +84 K) with graphite, against 66 K. Those figures count as 650 °C the 2 that didn't grow below that, and the 7 that didn't decompose (1 with graphite).", "Against the tabulated enthalpies of 26 whole reactions of 12 precursors (halides, carbonyls and RuO₄), for each molecule of precursor, the mean absolute error was 1.57 eV (47% of the mean size) in rev-vdW-DF2, 1.59 (47%) in r²SCAN+rVV10, 1.94 (57%) in optB88-vdW and 1.76 (52%) in RPBE. Every one was too far uphill in every method, so the methods' spread doesn't show this error. VASP repeated three of them in all but RPBE, and was a further 0.05 to 0.36 eV uphill (2% to 13% of the error). In rev-vdW-DF2, 93 differences between them of over 0.3 eV (5.1 on average) were 15% off, and 95% had the right sign. So rev-vdW-DF2 missed our pass mark (0.5 eV and 15%). For 3 that burn two precursors' ligands, the mean absolute error was 5.53 eV (8.9% of the mean size) in rev-vdW-DF2, 4.46 (7.1%) in r²SCAN+rVV10, 5.67 (9.1%) in optB88-vdW and 4.88 (7.8%) in RPBE. So rev-vdW-DF2 missed our pass mark (the same).", "Against 15 barriers of small molecules on Ru, Rh, Ir and NiAl, derived from measurements (three are those of functionals that match molecular beams, one of them RPBE), the mean absolute error was 0.41 eV (46% of the mean size) in rev-vdW-DF2, 0.50 (55%) in r²SCAN+rVV10, 0.35 (39%) in optB88-vdW and 0.16 (18%) in RPBE. On average rev-vdW-DF2 put the 7 from the gas 0.56 eV (77%) too low, the 5 splittings on the surface 0.29 eV (31%) too low and the 3 recombinations 0.28 eV (22%) too high. In rev-vdW-DF2, 29 differences between them of over 0.2 eV (0.87 on average) were 58% off, and 86% had the right sign. So rev-vdW-DF2 missed our pass mark (0.2 eV and 25%, with differences under 50% off and 85% right in sign). RPBE met it. Trends between faces are barely tested. No measured case had a halogen, a precursor or a large ligand, or was on Mo or a silicide.", "Against 9 binding energies of H, O and small molecules on Ru, Rh and Ir, derived from measurements, the mean absolute error was 0.33 eV (29% of the mean size) in rev-vdW-DF2, 0.49 (43%) in r²SCAN+rVV10, 0.33 (29%) in optB88-vdW and 0.29 (25%) in RPBE. In rev-vdW-DF2, all of them were too strong. RPBE's error is mostly that of NH₃ and two alkanes, which it binds too weakly or not at all. In rev-vdW-DF2, 7 differences between them of over 0.2 eV (0.61 on average) were 25% off, and 100% had the right sign. So rev-vdW-DF2 missed our pass mark (0.2 eV and 25%, with differences under 50% off and 85% right in sign). Trends between faces are barely tested. No measured case had a halogen, a precursor or a large ligand, or was on Mo or a compound."], "this_network": {"fragments": 31, "steps": {"with a saddle": 39, "with an estimated top": 3, "dropped, since a fragment of theirs falls apart by itself": 1}, "layers": 7}, "how_steps_are_given": "Each functional's list is the reaction energy and the barrier (electronic, in eV), and log10 of the rate constant per second at 200, 300 and 400 °C. All are for the bare face, and count from reactants that lie apart, so crowding changes them. A rate is the constant times each reactant's coverage, and a landing's is for one site at its dose's pressure. The bonds and the prefactor are rev-vdW-DF2's, and the prefactor goes with the electronic barrier at 300 °C. The lists of fastest steps rank only scissions, chosen transfers and desorption, and not additions or most other reverse steps, which may be faster.", "cycle": {"simulation": "rev-vdW-DF2's at 375 °C", "outcome": "self-limited growth", "its last cycle's balance for each Zr atom, to two figures, without traces but with side reactions, which an endless supply of gas can make huge": "ZrF4(g) + 1.3 Si3H8(g) → ZrSi2(s) + 2 SiF2(g) + 5.3 H2(g)", "route": "One closed route along that cycle's net flows, for one unit of ZrSi2. Others run beside it, so its net reaction needn't be the balance.", "net": {"reaction": "ZrF4(g) + 4/3 Si3H8(g) → ZrSi2(s) + 2 SiF2(g) + 16/3 H2(g)", "electronic energy, and free energy at 200, 300 and 400 °C with each gas at 1 bar, in eV": {"rev-vdW-DF2": [1.55, -1.3, -1.83, -2.37], "r²SCAN+rVV10": [2.22, -0.63, -1.16, -1.69], "optB88-vdW": [1.93, -0.92, -1.45, -1.98], "RPBE": [2.53, -0.31, -0.84, -1.38]}, "agreement": "The functionals agree on the sign at 300 °C, where they differ by up to 0.99 eV, or 75% of its mean size."}, "doses": [{"dose": "ZrF4", "sum": "ZrF4(g) + 4 Si* → ZrSi2(s) + 2 SiF2(g)", "steps": [{"step": "ZrF4(g) → ZrF4*", "rev-vdW-DF2": [-1.19, 0.0, 3.8, 3.8, 3.7], "r²SCAN+rVV10": [-1.5, 0.0, 3.5, 3.7, 3.7], "optB88-vdW": [-1.26, 0.0, 3.8, 3.8, 3.7], "RPBE": [0.11, 0.11, -2.5, -2.0, -1.7]}, {"step": "ZrF4* + Si* → ZrF3* + SiF*", "times": "2", "note": "Its top is the highest of several saddles.", "rev-vdW-DF2": [-0.22, 0.71, 6.6, 7.9, 8.9], "r²SCAN+rVV10": [-0.24, 0.77, 5.9, 7.4, 8.4], "optB88-vdW": [-0.09, 0.69, 6.9, 8.1, 9.0], "RPBE": [-0.49, 0.35, 10.5, 11.1, 11.6], "bonds_at_the_saddle": "Zr–F 2.08 Å, F–Si 1.99 Å", "log10_prefactor": 14.2}, {"step": "ZrF3* → ZrF2* + F*", "rev-vdW-DF2": [0.29, 0.96, 2.8, 4.6, 5.8], "r²SCAN+rVV10": [0.25, 1.03, 2.0, 3.9, 5.2], "optB88-vdW": [0.35, 0.97, 2.7, 4.5, 5.7], "RPBE": [0.26, 0.88, 3.6, 5.3, 6.4], "bonds_at_the_saddle": "Zr–F 2.28 Å", "log10_prefactor": 13.0}, {"step": "ZrF2* → ZrF* + F*", "rev-vdW-DF2": [0.24, 0.83, 4.0, 5.5, 6.6], "r²SCAN+rVV10": [0.23, 0.89, 3.3, 5.0, 6.1], "optB88-vdW": [0.26, 0.82, 4.1, 5.6, 6.6], "RPBE": [0.22, 0.68, 5.6, 6.8, 7.7], "bonds_at_the_saddle": "Zr–F 2.66 Å", "log10_prefactor": 12.8}, {"step": "ZrF* → Zr* + F*", "rev-vdW-DF2": [0.88, 1.68, -5.7, -2.5, -0.4], "r²SCAN+rVV10": [0.84, 1.74, -6.3, -3.1, -0.8], "optB88-vdW": [0.91, 1.68, -5.7, -2.6, -0.4], "RPBE": [1.07, 1.78, -6.7, -3.4, -1.1], "bonds_at_the_saddle": "Zr–F 2.95 Å", "log10_prefactor": 12.3}, {"step": "ZrF3* + F* → ZrF4*", "note": "Its top isn't a converged saddle, but is held where a learned potential's was.", "rev-vdW-DF2": [0.19, 0.68, 6.5, 7.7, 8.6], "r²SCAN+rVV10": [0.24, 0.75, 5.7, 7.1, 8.1], "optB88-vdW": [0.13, 0.62, 7.0, 8.2, 9.0], "RPBE": [0.32, 0.32, 9.3, 9.9, 10.4], "log10_prefactor": 13.7}, {"step": "SiF* + F* → SiF2*", "times": "2", "rev-vdW-DF2": [0.26, 0.86, 3.6, 5.2, 6.4], "r²SCAN+rVV10": [0.24, 1.02, 1.9, 3.8, 5.1], "optB88-vdW": [0.18, 0.82, 4.0, 5.6, 6.6], "RPBE": [0.15, 0.88, 3.4, 5.0, 6.2], "bonds_at_the_saddle": "Si–F 2.25 Å", "log10_prefactor": 12.8}, {"step": "SiF2* → SiF2(g)", "times": "2", "rev-vdW-DF2": [2.09, 2.09, -4.5, -0.8, 1.7], "r²SCAN+rVV10": [2.57, 2.57, -9.6, -5.0, -1.8], "optB88-vdW": [2.03, 2.03, -3.9, -0.3, 2.2], "RPBE": [1.71, 1.71, -0.5, 2.5, 4.5], "log10_prefactor": 17.5}, {"step": "Zr* → Zr(s)", "reaction_energy_eV": {"rev-vdW-DF2": 0.42, "r²SCAN+rVV10": 0.54, "optB88-vdW": 0.37}}, {"step": "1/2 Zr(s) + Si* → 1/2 ZrSi2(s)", "times": "2", "reaction_energy_eV": {"rev-vdW-DF2": -0.78, "r²SCAN+rVV10": -0.8, "optB88-vdW": -0.73, "RPBE": -0.72}}]}, {"dose": "Si3H8", "sum": "4/3 Si3H8(g) → 16/3 H2(g) + 4 Si*", "steps": [{"step": "Si3H8(g) → Si3H8*", "times": "4/3", "rev-vdW-DF2": [-0.81, 0.0, 4.9, 4.9, 4.8], "r²SCAN+rVV10": [-0.77, 0.0, 4.9, 4.9, 4.8], "optB88-vdW": [-0.83, 0.0, 4.9, 4.9, 4.8], "RPBE": [0.35, 0.35, -4.2, -3.4, -2.7]}, {"step": "Si3H8* → SiH3SiHSiH3* + H*", "times": "4/3", "rev-vdW-DF2": [-1.37, 0.0, 13.0, 13.1, 13.1], "r²SCAN+rVV10": [-1.53, 0.0, 13.0, 13.1, 13.1], "optB88-vdW": [-1.25, 0.11, 11.7, 11.8, 11.8], "RPBE": [-1.37, 0.13, 11.5, 11.5, 11.6], "bonds_at_the_saddle": "Si–H 2.20 Å", "log10_prefactor": 13.1}, {"step": "SiH3SiHSiH3* → SiH3SiH* + SiH3*", "times": "4/3", "rev-vdW-DF2": [-0.92, 8.3, 9.1, 9.6], "r²SCAN+rVV10": [-1.02, 0.42, 8.5, 9.3, 9.8], "optB88-vdW": [-0.8, 0.54, 7.2, 8.2, 8.9], "RPBE": [-0.63, 0.5, 7.7, 8.6, 9.2], "bonds_at_the_saddle": "Si–Si 3.15 Å", "log10_prefactor": 13.0}, {"step": "SiH3SiH* → SiH3* + SiH*", "times": "4/3", "rev-vdW-DF2": [-0.68, 0.54, 7.3, 8.3, 9.0], "r²SCAN+rVV10": [-0.87, 0.53, 7.4, 8.4, 9.1], "optB88-vdW": [-0.69, 0.56, 7.1, 8.1, 8.9], "RPBE": [-0.78, 0.43, 8.4, 9.3, 9.8], "bonds_at_the_saddle": "Si–Si 2.57 Å", "log10_prefactor": 13.1}, {"step": "SiH3* → SiH2* + H*", "times": "8/3", "rev-vdW-DF2": [-0.27, 0.48, 8.3, 9.1, 9.6], "r²SCAN+rVV10": [-0.37, 0.5, 8.2, 9.0, 9.5], "optB88-vdW": [-0.17, 0.59, 7.2, 8.2, 8.8], "RPBE": [-0.21, 0.56, 7.5, 8.4, 9.1], "bonds_at_the_saddle": "Si–H 2.18 Å", "log10_prefactor": 13.3}, {"step": "SiH2* → SiH* + H*", "times": "8/3", "rev-vdW-DF2": [-0.47, 0.27, 10.9, 11.3, 11.6], "r²SCAN+rVV10": [-0.57, 0.28, 10.8, 11.3, 11.6], "optB88-vdW": [-0.46, 0.3, 10.6, 11.1, 11.4], "RPBE": [-0.48, 0.26, 11.0, 11.4, 11.7], "bonds_at_the_saddle": "Si–H 2.05 Å", "log10_prefactor": 13.7}, {"step": "SiH* → Si* + H*", "times": "4", "rev-vdW-DF2": [-0.23, 0.49, 8.5, 9.3, 9.8], "r²SCAN+rVV10": [-0.21, 0.64, 6.9, 7.9, 8.7], "optB88-vdW": [-0.22, 0.51, 8.2, 9.1, 9.7], "RPBE": [-0.18, 0.52, 8.1, 8.9, 9.6], "bonds_at_the_saddle": "Si–H 2.09 Å", "log10_prefactor": 13.6}, {"step": "2 H* → H2*", "times": "16/3", "rev-vdW-DF2": [0.97, 1.3, 0.1, 2.5, 4.1], "r²SCAN+rVV10": [1.15, 1.46, -1.6, 1.0, 2.9], "optB88-vdW": [0.96, 1.33, -0.2, 2.1, 3.8], "RPBE": [0.93, 1.29, 0.2, 2.5, 4.1], "bonds_at_the_saddle": "H–H 1.20 Å", "log10_prefactor": 13.8}, {"step": "H2* → H2(g)", "times": "16/3", "rev-vdW-DF2": [0.14, 0.14, 13.0, 13.1, 13.1], "r²SCAN+rVV10": [0.17, 0.17, 13.0, 13.1, 13.1], "optB88-vdW": [0.11, 0.11, 13.0, 13.1, 13.1], "RPBE": [-0.06, 0.0, 13.0, 13.1, 13.1], "log10_prefactor": 14.3}]}]}, "competing_reactions": {"fastest_steps_of_each_reactant_and_ligand": {"ZrF4*": [{"step": "ZrF4* → ZrF3* + F*", "note": "Its top isn't a converged saddle, but is held where a learned potential's was.", "rev-vdW-DF2": [-0.19, 0.49, 8.8, 9.7, 10.3], "r²SCAN+rVV10": [-0.24, 0.51, 8.5, 9.5, 10.2], "optB88-vdW": [-0.13, 0.49, 8.7, 9.7, 10.3], "RPBE": [-0.32, 0.0, 13.0, 13.1, 13.1], "log10_prefactor": 14.0}, {"step": "ZrF4* + Si* → ZrF3* + SiF*", "values": "as above"}, {"step": "ZrF4* → ZrF4(g)", "rev-vdW-DF2": [1.19, 1.19, 5.4, 7.4, 8.8], "r²SCAN+rVV10": [1.5, 1.5, 2.1, 4.7, 6.5], "optB88-vdW": [1.26, 1.26, 4.7, 6.9, 8.4], "RPBE": [-0.11, 0.0, 13.0, 13.1, 13.1], "log10_prefactor": 17.9}], "Si3H8*": [{"step": "Si3H8* → SiH3SiHSiH3* + H*", "values": "as above"}, {"step": "Si3H8* → SiH3SiH2SiH2* + H*", "rev-vdW-DF2": [-1.41, 0.17, 11.6, 11.8, 12.0], "r²SCAN+rVV10": [-1.62, 0.17, 11.7, 11.9, 12.0], "optB88-vdW": [-1.33, 0.25, 10.8, 11.1, 11.4], "RPBE": [-1.33, 0.24, 10.9, 11.2, 11.4], "bonds_at_the_saddle": "Si–H 1.83 Å", "log10_prefactor": 13.3}, {"step": "Si3H8* → SiH3SiH2* + SiH3*", "rev-vdW-DF2": [-1.77, 0.1, 11.3, 11.4, 11.5], "r²SCAN+rVV10": [-1.96, 0.07, 11.7, 11.7, 11.7], "optB88-vdW": [-1.62, 0.2, 10.3, 10.6, 10.8], "RPBE": [-1.59, 0.23, 10.0, 10.3, 10.5], "bonds_at_the_saddle": "Si–Si 2.37 Å", "log10_prefactor": 12.3}, {"step": "Si3H8* → Si3H8(g)", "rev-vdW-DF2": [0.81, 0.81, 9.8, 11.1, 12.0], "r²SCAN+rVV10": [0.77, 0.77, 10.1, 11.4, 12.3], "optB88-vdW": [0.83, 0.83, 9.6, 11.0, 11.9], "RPBE": [-0.35, 0.0, 13.0, 13.1, 13.1], "log10_prefactor": 18.2}]}, "the_precursor_alone": {"about": "One dose and purge of the precursor on the clean face at 400 °C, in rev-vdW-DF2's simulation.", "gases_given_off_less_taken_up_per_nm2": {"SiF2(g)": 0.015, "ZrF4(g)": -0.012}, "left_on_each_nm2": {"Si*": 4.9}, "one_of_its_routes": "2 ZrSi2(s) + ZrF4(g) → 3 ZrSi(s) + SiF2(g) + 2 F*", "steps": [{"step": "ZrF4(g) → ZrF4*", "values": "as above"}, {"step": "ZrF4* + Si* → ZrF3* + SiF*", "values": "as above"}, {"step": "ZrF3* → ZrF2* + F*", "values": "as above"}, {"step": "ZrF2* → ZrF* + F*", "values": "as above"}, {"step": "ZrF* → Zr* + F*", "values": "as above"}, {"step": "SiF* + F* → SiF2*", "values": "as above"}, {"step": "SiF2* → SiF2(g)", "values": "as above"}, {"step": "Zr* → Zr(s)", "values": "as above"}, {"step": "ZrSi2(s) → ZrSi(s) + Si*", "times": "3", "reaction_energy_eV": {"rev-vdW-DF2": -0.1, "r²SCAN+rVV10": -0.19, "optB88-vdW": -0.13, "RPBE": -0.17}}, {"step": "1/2 Zr(s) + Si* → 1/2 ZrSi2(s)", "times": "2", "values": "as above"}]}, "by_thermodynamics": {"about": "Each reactant's most favourable overall reaction by itself or with the film, whatever its rate, among the calculated solids and this network's gases, by rev-vdW-DF2's free energy at 300 °C.", "ZrF4": {"reaction": "ZrF4(g) → ZrF4(s)", "electronic energy, and free energy at 200, 300 and 400 °C with each gas at 1 bar, in eV": {"rev-vdW-DF2": [-1.95, -0.85, -0.63, -0.42], "r²SCAN+rVV10": [-2.63, -1.52, -1.31, -1.09], "optB88-vdW": [-2.24, -1.14, -0.93, -0.71], "RPBE": [-0.47, 0.64, 0.85, 1.06]}, "agreement": "The functionals disagree on the sign at 300 °C, where they differ by up to 2.16 eV, or 232% of its mean size."}, "Si3H8": {"reaction": "Si3H8(g) → 3 Si(s) + 4 H2(g)", "electronic energy, and free energy at 200, 300 and 400 °C with each gas at 1 bar, in eV": {"rev-vdW-DF2": [-0.87, -2.29, -2.55, -2.82], "r²SCAN+rVV10": [-0.72, -2.15, -2.41, -2.68], "optB88-vdW": [-0.78, -2.2, -2.47, -2.74], "RPBE": [-0.21, -1.63, -1.89, -2.16]}, "agreement": "The functionals agree on the sign at 300 °C, where they differ by up to 0.66 eV, or 28% of its mean size."}}, "decomposition_in_the_gas": {"method": "Single points in Gaussian bases in our DFT code, on PBE0-D3(BJ) structures, for the single steps that a search with the learned potential OrbMol-v2 found likeliest. Saddles have transition-state theory's rates, and bonds that break without one a ceiling, from rejoining at every collision. The rates are for 10 Pa of the vapour in 100 Pa of N2, and are forward ones alone, so less is lost where the products rejoin. Surfaces, chains and routes of several steps aren't counted, and can be far faster. Against 5 measured rates of silanes' and aluminium alkyls' eliminations at high pressure, the rates were off by a mean factor of 18.1 in ωB97M-V, 19.8 in PBE0-D3(BJ) and 86.0 in r²SCAN-D4. As free-energy barriers, in ωB97M-V, 8 differences between them of over 0.2 eV (0.68 on average) were 29% off, and 100% had the right sign. So ωB97M-V missed our pass mark (tenfold, with differences under 50% off and 85% right in sign). No transition metal's rate was checked, nor the slowing at low pressure. These rates aren't in the simulation.", "ZrF4": {"fastest_at_400_°C": "ZrF4 → ZrF3 + F", "log10 of a ceiling on the calculated channels' forward rate per second at 200, 300 and 400 °C": {"ωB97M-V": [-54.4, -41.9, -33.3], "PBE0-D3(BJ)": [-52.9, -40.7, -32.3], "r²SCAN-D4": [-54.2, -41.8, -33.2], "ωB97M(2)": [-54.0, -41.6, -33.0], "CCSD(T)": [-54.4, -41.8, -33.2]}, "notes_on_the_results": {"doubts": ["The splitting of Zr2F8 isn't counted as decomposition. In ωB97M-V, 6.75% of the formula units in 10 Pa are single ZrF4 at 100 °C, and 100% at 400 °C. The total lacks their reactions with each other, and the oligomers' own channels."]}}, "Si3H8": {"fastest_at_400_°C": "Si3H8 → SiH3SiH + SiH4", "log10 of a ceiling on the calculated channels' forward rate per second at 200, 300 and 400 °C": {"ωB97M-V": [-6.4, -2.3, 0.6], "PBE0-D3(BJ)": [-8.8, -4.2, -1.2], "r²SCAN-D4": [-8.9, -4.2, -1.1], "ωB97M(2)": [-6.9, -2.7, 0.2], "CCSD(T)": [-7.0, -2.7, 0.2]}}}}, "simulated_growth": {"about": "Simulated every 25 °C. Growth is the metal's atoms a nm² in the last cycle, and counts from 0.15. It's unlimited, as in chemical vapour deposition, if it's over 30 or if a dose of the precursor by itself still deposits over a quarter as much after 200 to 1,900 s of it, on the shared steps, which lack any traps or routes that this cycle's add. That deposit may then still be changing, by tenfold or more. What one reactant deposits otherwise is named at about that share, and etching is a net loss of the metal. Such rates assume an endless supply of gas. Self-limited growth needn't be saturated, since the cycle may clear the residues that stop a reactant by itself. A window is where growth is self-limited, the metal's share of the deposit is within 9 at.% of the film's, the precursor doesn't go on depositing with its residues, and no foreign solid is named. One is named only if it's favoured at the end of every dose (in unlimited growth, of the precursor's), among the elements and the incomplete set of compounds, nearly all binary, that were calculated. The face also has to hold over one atom a nm² of each of its foreign elements, even if only in whole ligands, so a solid may be favoured within a window too. Of several, the one that gains most for each of its atoms is named, though another may be more stable. All four functionals put every checked deposition from a halide, a carbonyl or RuO4 too far uphill, by about half of its enthalpy's mean size, so a lack of growth, or etching, may be false even where they agree.", "doubt": "In rev-vdW-DF2 ZrF4's dose is over 10,000 times its vapour pressure at 50 to 225 °C, so it would probably just condense there. The model doesn't let it, so any growth there may be false. Whether rev-vdW-DF2 has a window rests on which adsorbates are assumed to crowd each other.", "rev-vdW-DF2": {"°C": [100, 150, 200, 250, 300, 350, 400], "Zr in a cycle": [0, 0, 0, 0, 0.063, 0.58, 1.7], "Si in a cycle": [0, 0, 0, 0.0076, 0.13, 1.2, 3.4], "Zr from the precursor alone": [0, 0, 0, 0, 0, 0.0075, 0.005], "at_300_°C_where_the_cycles_give_no_growth": {"left_on_each_nm2": {"Si*": 16, "ZrF*": 1.1}, "most_limiting_step": "ZrF* → Zr* + F*, in the dose and purge of Si3H8. Its barrier on the bare face is 1.68 eV. Made ten times faster both ways, it raises the growth a few cycles later from 0.063 to 0.28, the most of 11 tried that pile up no residue. Over the last 20 of 200 more cycles the mean growth is 0.28 with that haste, and 0.063 without. It makes a bare adatom, which real growth may not need."}}, "r²SCAN+rVV10": {"°C": [100, 150, 200, 250, 300, 350, 400], "Zr in a cycle": [0, 0, 0, 0, 0.022, 0.33, 0.93], "Si in a cycle": [0, 0, 0, 0, 0.045, 0.66, 1.9], "Zr from the precursor alone": [0, 0, 0, 0, 0.0054, 0, 0], "at_325_°C_where_the_cycles_give_no_growth": {"left_on_each_nm2": {"Si*": 16, "ZrF*": 1.2}, "most_limiting_step": "ZrF* → Zr* + F*, in the dose and purge of Si3H8. Its barrier on the bare face is 1.74 eV. Made ten times faster both ways, it raises the growth a few cycles later from 0.097 to 0.63, the most of 14 tried that pile up no residue. Over the last 20 of 200 more cycles the mean growth is 0.63 with that haste, and 0.097 without. It makes a bare adatom, which real growth may not need."}}, "optB88-vdW": {"°C": [100, 150, 200, 250, 300, 350, 400], "Zr in a cycle": [0, 0, 0, 0, 0.085, 0.6, 1.2], "Si in a cycle": [0, 0, 0, 0.0075, 0.17, 1.2, 2.4], "Zr from the precursor alone": [0, 0, 0, 0, 0.0071, 0.025, 0.01], "at_300_°C_where_the_cycles_give_no_growth": {"left_on_each_nm2": {"Si*": 16, "ZrF*": 1.4}, "most_limiting_step": "ZrF* → Zr* + F*, in the dose and purge of Si3H8. Its barrier on the bare face is 1.68 eV. Made ten times faster both ways, it raises the growth a few cycles later from 0.085 to 0.39, the most of 14 tried that pile up no residue. Over the last 20 of 200 more cycles the mean growth is 0.37 with that haste, and 0.085 without. It makes a bare adatom, which real growth may not need."}}, "RPBE": {"outcomes": {"50 to 650 °C": "no growth of ZrSi2"}, "°C": [100, 150, 200, 250, 300, 350, 400], "Zr in a cycle": [0, 0, 0, 0, 0, 0, 0.0084], "Si in a cycle": [0, 0, 0, 0, 0, 0, 0.0083], "Zr from the precursor alone": [0, 0, 0, 0, 0, 0, 0.0053], "still_changing_in_the_last_cycle": "425 to 450 °C", "at_400_°C_where_the_cycles_give_no_growth": {"left_on_each_nm2": {"Si*": 4.5}, "most_limiting_step": "None was confirmed. Making SiF2* → SiF2(g) ten times faster both ways raises the growth a few cycles later from 0.0081 to 0.031, the most of 14 tried that pile up no residue, but that gain fades. Over the last 20 of 200 more cycles the mean growth is 0.0047 with that haste, and 0.0045 without. No other step was followed so long."}}, "rev-vdW-DF2, if every adsorbate crowds every other": {"50 to 475 °C": "no growth of ZrSi2", "500 to 575 °C": "self-limited growth", "600 to 650 °C": "self-limited growth; a dose converts or removes nearly all of the main solid within reach, so the amounts may depend on that assumed depth"}}, "one_simulated_cycle": {"about": "Cycle 6 of rev-vdW-DF2's simulation at 375 °C, on each nm². Only the largest amounts are given.", "doses": [{"dose": "ZrF4", "gases_given_off_less_taken_up": {"SiF2(g)": 2.2, "ZrF4(g)": -1.2}, "left_after_its_purge": {"Si*": 13, "ZrF*": 0.5}, "change_in_solids": {"ZrSi2(s)": 0.76}}, {"dose": "Si3H8", "gases_given_off_less_taken_up": {"H2(g)": 5.9, "Si3H8(g)": -1.5, "ZrF4(g)": 0.12}, "left_after_its_purge": {"Si*": 16}, "change_in_solids": {"ZrSi2(s)": 0.36}}]}, "simulated_window_up_to_400_°C": {"rev-vdW-DF2": "325 to 400 °C", "r²SCAN+rVV10": "350 to 400 °C", "optB88-vdW": "325 to 400 °C", "RPBE": "none", "agreement": "The functionals disagree on whether there is one.", "rev-vdW-DF2, if every adsorbate crowds every other": "none", "rev-vdW-DF2, if a metal atom can join or leave the film with one halogen, as at a kink": "175 to 400 °C"}}